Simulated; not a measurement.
{"formula": "Mg4ZnGa2", "space_group": "R-3m", "property": "optical response and colour of a metal", "method": {"name": "r²SCAN", "program": "dft", "known_error": "In our tests on 21 metals, its reflectance near 633 nm missed the measured one by 4 percentage points in the median, but by 19 to 28 in copper, TiN and AuAl₂, and in an earlier test by 38 in VN."}, "notes": ["The spectrum is that of independent particles, without local fields or spin–orbit coupling. The free electrons' damping isn't calculated, but taken as 0.1 eV. The transitions between bands are smeared by 0.1 eV, and their lifetimes, which would smooth peaks and dips, are left out.", "A reflectance is a flat surface's at normal incidence, and the colour is that of its mirror reflection in daylight. They and ε are means over polarisations. The film is free-standing and has that mean ε, and the sunlight is AM1.5G. The sphere is far smaller than the wavelength, and a value for a range is a mean over photon energy. The dip is the lowest clear local minimum from 390 to 750 nm, and its place is only rough.", "The lowest plasmon is taken as the first energy at which ε₁ rises through zero with an ε₂ under 2, or under 5 if that zero is sharp. The strongest peak of energy loss can lie far higher. Over 8 eV ε₁ often grazes zero, so the plasmon can be many eV wide, and another zero could have counted. Its energy hasn't been tested against measurement."], "structure": {"cell": {"a": 4.609, "c": 22.584}, "sites": [["Mg", "6c", 0, 0, 0.1271], ["Mg", "6c", 0, 0, 0.3776], ["Zn", "3a", 0, 0, 0], ["Ga", "6c", 0, 0, 0.2501]], "relaxed_in": "r²SCAN", "starting_structure": "a calculated one from the Alexandria database"}, "values": {"unscreened_plasma_energy_of_free_electrons_eV": 6.01, "least_unscreened_plasma_energy_over_polarisations_eV": 5.93, "polarisation_of_plasmon_and_onset": "none, as they are those of the mean ε", "lowest_plasmon_eV": 12.36, "interband_onset_eV": null, "reflectance_percent": {"450 nm": 73, "550 nm": 77, "633 nm": 75, "650 nm": 74}, "permittivity_at_633_nm": {"ε1": -23, "ε2": 47}, "dip_in_reflectance": {"wavelength_nm": 440, "reflectance_percent": 72}, "interband_ε2": {"0.5 eV": 47, "0.75 eV": 14, "1 eV": 19, "1.25 eV": 27, "1.5 eV": 30, "2 eV": 43, "3 eV": 15, "5 eV": 2.0}, "plasmonic_quality_−ε1/ε2_at_633_nm": 0.5, "colour_CIELAB": {"L*": 90, "a*": -2, "b*": 2, "C*": 3}, "sunlight_absorbed_by_an_opaque_piece_percent": 29, "daylight_through_a_10_nm_film_percent": 11, "width_of_hyperbolic_range_eV": 0.0, "absorption_of_a_small_sphere_in_water_um2_per_um3": {"400 to 700 nm": 8.1, "700 to 1350 nm": 3.9}, "mean_interband_ε2_from_800_to_2500_nm": 24}, "ground_state": {"method": "r²SCAN", "program": "dft", "energy_above_hull_meV_per_atom": 68, "magnetic_order": "none"}, "notes_on_the_results": {"notes": ["The free electrons' plasma energy is 6.01 eV (6.0 across c and 5.9 along c). The mean ε₁ first rises through zero at 1.16 eV, but with an ε₂ of 29 that is too damped to count as a plasmon. The lowest zero that is sharp, or has little loss, is the plasmon at 12.36 eV.", "Up to 8 eV, the mean ε₂ of the transitions between bands has a local peak of 64 at 1.8 eV. It is already over 1 at 0.3 eV, the lowest energy that is looked at, so no onset is given. A clear window, in which it stays under 1 just above the plasmon, is looked for only where the plasmon lies under 5 eV.", "At 633 nm, depending on the polarisation, it reflects 76% across c and 73% along c, a contrast of 3 points.", "Between 0.5 and 5 eV, a small sphere of it in water absorbs with its most prominent peak at 1.23 eV, where its cross-section for each volume is 5.0 μm² per μm³ and ε is 0.87 + 21i for the polarisation that absorbs most. By 5 eV that cross-section has risen further, to 94. The sphere's plasmon needs ε₁ near −3.5 and a small ε₂.", "From 0.94 eV to 1.21 eV, ε₁ is negative for one polarisation and positive for another, and that is the widest of several such stretches. But to count as hyperbolic it has to be larger in size than ε₂ in both, and no such range is 0.05 eV wide. Within that stretch it comes nearest at 1.04 eV, where ε is −13 + 20i across c and 12 + 34i along c."]}, "run_times": {"this_property": ["r²SCAN single point with independent-particle optics (7 atoms, 500 k-points, 81 bands, k·p interpolation between the k-points): 40 s on 4 vCPUs (AMD EPYC)."]}}